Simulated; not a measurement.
{"material": "amorphous Ta₀.₇Si₀.₃O₂.₃₅ on 4H-SiC", "family": "amorphous insulators on GaN and silicon carbide", "design": {"channel": "4H-SiC", "host": "Ta", "guest": "Si", "share": 0.3, "nitrogen": 0}, "what": "one periodic stack of amorphous Ta₀.₇Si₀.₃O₂.₃₅ and 4H-SiC(0001), with two interfaces", "formula": "Ta20C120H24O80Si129", "method": "Quenched from the melt with the learned potential PET-MAD, and partly relaxed in r²SCAN with the channel's inner planes held. The barriers use this stack's line-up, HSE06 edges for the channel, and dielectric-dependent PBE0 edges for the vibrating glass. The channel is two mirrored halves, whose backs are capped with hydrogen and face each other across a gap.", "check_against_measurements": {"summary": "Barriers for holes were compared with 18 photoemission values from three groups, mostly of simple oxides on GaN. A change of insulator within one group's values was 0.63 eV off, against 1.03 eV for predicting no change, but among the metal oxides alone it was hardly better than predicting no change. Barriers for electrons failed the same check (1.6 eV off, no better than no change), and oxynitrides, the interface's own dipole and the other properties are unchecked.", "properties": {"barrier for holes": {"bar": "missed, with an error in a change of 0.63 eV, where 0.5 was allowed and predicting no change gives 1.03", "least_change_taken_as_resolved": "0.65 eV"}}, "failed": {"barrier for electrons": "an error in a change of 1.63 eV, against a bar of 0.50 and 1.60 for predicting no change"}}, "known_limit": "Against 12 measured cases on GaN and SiC, ten of this method's conduction edges were within about 0.8 eV, as often high as low. MgO's was about 3 eV too low, and that of an oxide of Al and Ti 1.5 eV too high. So a change in the barrier for electrons between insulators was no better than predicting none.", "caveats": ["By our own rule, a cell is partly crystallised if its cations' strongest Bragg peak is over half a perfect crystal's. Glassy ones have 0.15 to 0.4 of it, and some lie between.", "The hybrid's gaps of these glasses can miss those of real films by about 2 eV either way. Silica's is 9.9 eV against a measured 8.9 (Afanas'ev and Stesmans, 2000), and MgO's barriers on GaN are 2.3 eV for holes and 0.1 for electrons, against a measured 1.2 and 2.8 (Supardan and colleagues, 2019)."], "quench_ps": 13.8, "partly_crystallised": false, "strongest_bragg_peak_of_the_cations": 0.308, "barriers_ev": {"electrons": 1.04, "holes": 2.016}, "r2scan_gap_at_one_k_point_ev": 2.818, "largest_force_left_ev_angstrom": 0.203, "structure_from_learned_potential": {"lattice_angstrom": [[9.228, 5.328, 0.0], [-9.228, 5.328, 0.0], [0.0, 0.0, 46.225]], "sites_fractional": [["Si", 1.0, 0.504, 0.5933], ["Si", 0.1666, 0.8344, 0.5936], ["Si", 0.0026, 0.0016, 0.5936], ["Si", 0.1628, 0.3312, 0.5929], ["Si", 0.3348, 0.6653, 0.5926], ["Si", 0.3299, 0.1641, 0.593], ["Si", 0.498, 0.4989, 0.5922], ["Si", 0.6642, 0.8332, 0.5932], ["Si", 0.5026, 0.0008, 0.5925], ["Si", 0.6666, 0.3358, 0.5919], ["Si", 0.8316, 0.6641, 0.593], ["Si", 0.8324, 0.1665, 0.5927], ["C", 0.1686, 0.6686, 0.5799], ["C", 0.3337, 0.9991, 0.5798], ["C", 0.1663, 0.167, 0.5787], ["C", 0.3314, 0.4975, 0.5793], ["C", 0.4993, 0.8331, 0.5787], ["C", 0.4973, 0.332, 0.5794], ["C", 0.6657, 0.6667, 0.5795], ["C", 0.8334, 0.9995, 0.5799], ["C", 0.6675, 0.1686, 0.5792], ["C", 0.8334, 0.5005, 0.5785], ["C", 0.9991, 0.8325, 0.5799], ["C", 0.9977, 0.3348, 0.5797], ["Si", 0.1671, 0.6673, 0.5387], ["Si", 0.3331, 0.9994, 0.5387], ["Si", 0.1666, 0.1668, 0.5384], ["Si", 0.3329, 0.4993, 0.5384], ["Si", 0.4997, 0.8332, 0.5383], ["Si", 0.4991, 0.333, 0.5384], ["Si", 0.6667, 0.6669, 0.5386], ["Si", 0.8335, 0.9998, 0.5388], ["Si", 0.6671, 0.1671, 0.5384], ["Si", 0.8336, 0.5001, 0.5382], ["Si", 0.9997, 0.8331, 0.5388], ["Si", 0.9993, 0.3336, 0.5387], ["C", 0.1667, 0.5, 0.5249], ["C", 0.3333, 0.8333, 0.5249], ["C", 0.1667, 1.0, 0.5249], ["C", 0.3333, 0.3333, 0.5249], ["C", 0.5, 0.6667, 0.5249], ["C", 0.5, 0.1667, 0.5249], ["C", 0.6667, 0.5, 0.5249], ["C", 0.8333, 0.8333, 0.5249], ["C", 0.6667, 1.0, 0.5249], ["C", 0.8333, 0.3333, 0.5249], ["C", 0.0, 0.6667, 0.5249], ["C", 0.0, 0.1667, 0.5249], ["Si", 0.1667, 0.5, 0.4839], ["Si", 0.3333, 0.8333, 0.4839], ["Si", 0.1667, 1.0, 0.4839], ["Si", 0.3333, 0.3333, 0.4839], ["Si", 0.5, 0.6667, 0.4839], ["Si", 0.5, 0.1667, 0.4839], ["Si", 0.6667, 0.5, 0.4839], ["Si", 0.8333, 0.8333, 0.4839], ["Si", 0.6667, 1.0, 0.4839], ["Si", 0.8333, 0.3333, 0.4839], ["Si", 0.0, 0.6667, 0.4839], ["Si", 0.0, 0.1667, 0.4839], ["C", 0.1667, 0.6667, 0.4703], ["C", 0.3333, 0.0, 0.4703], ["C", 0.1667, 0.1667, 0.4703], ["C", 0.3333, 0.5, 0.4703], ["C", 0.5, 0.8333, 0.4703], ["C", 0.5, 0.3333, 0.4703], ["C", 0.6667, 0.6667, 0.4703], ["C", 0.8333, 0.0, 0.4703], ["C", 0.6667, 0.1667, 0.4703], ["C", 0.8333, 0.5, 0.4703], ["C", 0.0, 0.8333, 0.4703], ["C", 0.0, 0.3333, 0.4703], ["Si", 0.1667, 0.6667, 0.4294], ["Si", 0.3333, 0.0, 0.4294], ["Si", 0.1667, 0.1667, 0.4294], ["Si", 0.3333, 0.5, 0.4294], ["Si", 0.5, 0.8333, 0.4294], ["Si", 0.5, 0.3333, 0.4294], ["Si", 0.6667, 0.6667, 0.4294], ["Si", 0.8333, 0.0, 0.4294], ["Si", 0.6667, 0.1667, 0.4294], ["Si", 0.8333, 0.5, 0.4294], ["Si", 0.0, 0.8333, 0.4294], ["Si", 0.0, 0.3333, 0.4294], ["C", 1.0, 0.5, 0.4159], ["C", 0.1667, 0.8333, 0.4159], ["C", 0.0, 0.0, 0.4159], ["C", 0.1667, 0.3333, 0.4159], ["C", 0.3333, 0.6667, 0.4159], ["C", 0.3333, 0.1667, 0.4159], ["C", 0.5, 0.5, 0.4159], ["C", 0.6667, 0.8333, 0.4159], ["C", 0.5, 1.0, 0.4159], ["C", 0.6667, 0.3333, 0.4159], ["C", 0.8333, 0.6667, 0.4159], ["C", 0.8333, 0.1667, 0.4159], ["Si", 1.0, 0.5, 0.375], ["Si", 0.1667, 0.8333, 0.375], ["Si", 0.0, 0.0, 0.375], ["Si", 0.1667, 0.3333, 0.375], ["Si", 0.3333, 0.6667, 0.375], ["Si", 0.3333, 0.1667, 0.375], ["Si", 0.5, 0.5, 0.375], ["Si", 0.6667, 0.8333, 0.375], ["Si", 0.5, 1.0, 0.375], ["Si", 0.6667, 0.3333, 0.375], ["Si", 0.8333, 0.6667, 0.375], ["Si", 0.8333, 0.1667, 0.375], ["C", 0.1667, 0.6667, 0.3613], ["C", 0.3333, 0.0, 0.3613], ["C", 0.1667, 0.1667, 0.3613], ["C", 0.3333, 0.5, 0.3613], ["C", 0.5, 0.8333, 0.3613], ["C", 0.5, 0.3333, 0.3613], ["C", 0.6667, 0.6667, 0.3613], ["C", 0.8333, 0.0, 0.3613], ["C", 0.6667, 0.1667, 0.3613], ["C", 0.8333, 0.5, 0.3613], ["C", 0.0, 0.8333, 0.3613], ["C", 0.0, 0.3333, 0.3613], ["H", 0.1667, 0.6667, 0.3382], ["H", 0.3333, 0.0, 0.3382], ["H", 0.1667, 0.1667, 0.3382], ["H", 0.3333, 0.5, 0.3382], ["H", 0.5, 0.8333, 0.3382], ["H", 0.5, 0.3333, 0.3382], ["H", 0.6667, 0.6667, 0.3382], ["H", 0.8333, 0.0, 0.3382], ["H", 0.6667, 0.1667, 0.3382], ["H", 0.8333, 0.5, 0.3382], ["H", 0.0, 0.8333, 0.3382], ["H", 0.0, 0.3333, 0.3382], ["Si", 0.0027, 0.5063, 0.0002], ["Si", 0.1657, 0.8371, 0.0007], ["Si", 0.9981, 0.0044, 0.9989], ["Si", 0.1659, 0.3376, 0.0], ["Si", 0.3312, 0.6698, 0.9991], ["Si", 0.3351, 0.1754, 0.9997], ["Si", 0.5011, 0.5067, 0.0023], ["Si", 0.6674, 0.8278, 0.9971], ["Si", 0.5117, 0.006, 0.9973], ["Si", 0.6617, 0.3325, 0.0007], ["Si", 0.8283, 0.6656, 0.0008], ["Si", 0.8337, 0.1699, 0.0018], ["C", 0.168, 0.672, 0.0143], ["C", 0.3385, 0.0056, 0.011], ["C", 0.166, 0.1694, 0.0129], ["C", 0.3308, 0.5032, 0.0133], ["C", 0.5021, 0.8347, 0.0112], ["C", 0.4996, 0.3372, 0.0145], ["C", 0.6672, 0.6696, 0.0153], ["C", 0.8308, 0.9996, 0.0126], ["C", 0.6679, 0.1701, 0.0142], ["C", 0.8318, 0.4993, 0.0131], ["C", 0.9983, 0.8369, 0.0126], ["C", 0.001, 0.3374, 0.0138], ["Si", 0.1672, 0.6677, 0.0547], ["Si", 0.335, 0.001, 0.0536], ["Si", 0.1664, 0.167, 0.0542], ["Si", 0.3325, 0.5008, 0.0544], ["Si", 0.5006, 0.8336, 0.0533], ["Si", 0.5001, 0.3339, 0.055], ["Si", 0.6669, 0.6678, 0.0551], ["Si", 0.8324, 0.999, 0.054], ["Si", 0.6665, 0.167, 0.0548], ["Si", 0.8328, 0.4995, 0.0543], ["Si", 0.9994, 0.8342, 0.0542], ["Si", 0.0004, 0.3343, 0.0547], ["C", 0.1667, 0.5, 0.068], ["C", 0.3333, 0.8333, 0.068], ["C", 0.1667, 1.0, 0.068], ["C", 0.3333, 0.3333, 0.068], ["C", 0.5, 0.6667, 0.068], ["C", 0.5, 0.1667, 0.068], ["C", 0.6667, 0.5, 0.068], ["C", 0.8333, 0.8333, 0.068], ["C", 0.6667, 1.0, 0.068], ["C", 0.8333, 0.3333, 0.068], ["C", 0.0, 0.6667, 0.068], ["C", 0.0, 0.1667, 0.068], ["Si", 0.1667, 0.5, 0.1089], ["Si", 0.3333, 0.8333, 0.1089], ["Si", 0.1667, 1.0, 0.1089], ["Si", 0.3333, 0.3333, 0.1089], ["Si", 0.5, 0.6667, 0.1089], ["Si", 0.5, 0.1667, 0.1089], ["Si", 0.6667, 0.5, 0.1089], ["Si", 0.8333, 0.8333, 0.1089], ["Si", 0.6667, 1.0, 0.1089], ["Si", 0.8333, 0.3333, 0.1089], ["Si", 0.0, 0.6667, 0.1089], ["Si", 0.0, 0.1667, 0.1089], ["C", 0.1667, 0.6667, 0.1226], ["C", 0.3333, 0.0, 0.1226], ["C", 0.1667, 0.1667, 0.1226], ["C", 0.3333, 0.5, 0.1226], ["C", 0.5, 0.8333, 0.1226], ["C", 0.5, 0.3333, 0.1226], ["C", 0.6667, 0.6667, 0.1226], ["C", 0.8333, 0.0, 0.1226], ["C", 0.6667, 0.1667, 0.1226], ["C", 0.8333, 0.5, 0.1226], ["C", 0.0, 0.8333, 0.1226], ["C", 0.0, 0.3333, 0.1226], ["Si", 0.1667, 0.6667, 0.1634], ["Si", 0.3333, 0.0, 0.1634], ["Si", 0.1667, 0.1667, 0.1634], ["Si", 0.3333, 0.5, 0.1634], ["Si", 0.5, 0.8333, 0.1634], ["Si", 0.5, 0.3333, 0.1634], ["Si", 0.6667, 0.6667, 0.1634], ["Si", 0.8333, 0.0, 0.1634], ["Si", 0.6667, 0.1667, 0.1634], ["Si", 0.8333, 0.5, 0.1634], ["Si", 0.0, 0.8333, 0.1634], ["Si", 0.0, 0.3333, 0.1634], ["C", 1.0, 0.5, 0.1769], ["C", 0.1667, 0.8333, 0.1769], ["C", 0.0, 0.0, 0.1769], ["C", 0.1667, 0.3333, 0.1769], ["C", 0.3333, 0.6667, 0.1769], ["C", 0.3333, 0.1667, 0.1769], ["C", 0.5, 0.5, 0.1769], ["C", 0.6667, 0.8333, 0.1769], ["C", 0.5, 1.0, 0.1769], ["C", 0.6667, 0.3333, 0.1769], ["C", 0.8333, 0.6667, 0.1769], ["C", 0.8333, 0.1667, 0.1769], ["Si", 1.0, 0.5, 0.2179], ["Si", 0.1667, 0.8333, 0.2179], ["Si", 0.0, 0.0, 0.2179], ["Si", 0.1667, 0.3333, 0.2179], ["Si", 0.3333, 0.6667, 0.2179], ["Si", 0.3333, 0.1667, 0.2179], ["Si", 0.5, 0.5, 0.2179], ["Si", 0.6667, 0.8333, 0.2179], ["Si", 0.5, 1.0, 0.2179], ["Si", 0.6667, 0.3333, 0.2179], ["Si", 0.8333, 0.6667, 0.2179], ["Si", 0.8333, 0.1667, 0.2179], ["C", 0.1667, 0.6667, 0.2315], ["C", 0.3333, 0.0, 0.2315], ["C", 0.1667, 0.1667, 0.2315], ["C", 0.3333, 0.5, 0.2315], ["C", 0.5, 0.8333, 0.2315], ["C", 0.5, 0.3333, 0.2315], ["C", 0.6667, 0.6667, 0.2315], ["C", 0.8333, 0.0, 0.2315], ["C", 0.6667, 0.1667, 0.2315], ["C", 0.8333, 0.5, 0.2315], ["C", 0.0, 0.8333, 0.2315], ["C", 0.0, 0.3333, 0.2315], ["H", 0.1667, 0.6667, 0.2547], ["H", 0.3333, 0.0, 0.2547], ["H", 0.1667, 0.1667, 0.2547], ["H", 0.3333, 0.5, 0.2547], ["H", 0.5, 0.8333, 0.2547], ["H", 0.5, 0.3333, 0.2547], ["H", 0.6667, 0.6667, 0.2547], ["H", 0.8333, 0.0, 0.2547], ["H", 0.6667, 0.1667, 0.2547], ["H", 0.8333, 0.5, 0.2547], ["H", 0.0, 0.8333, 0.2547], ["H", 0.0, 0.3333, 0.2547], ["O", 0.0213, 0.5283, 0.9654], ["O", 0.5159, 0.8388, 0.6739], ["O", 0.8068, 0.65, 0.9661], ["O", 0.7632, 0.5742, 0.7771], ["O", 0.1659, 0.4643, 0.7245], ["O", 0.6823, 0.5292, 0.8321], ["O", 0.3119, 0.6683, 0.9631], ["Ta", 0.0997, 0.934, 0.8166], ["Si", 0.3424, 0.5433, 0.7225], ["O", 0.6619, 0.3537, 0.627], ["Ta", 0.4226, 0.9357, 0.8425], ["O", 0.5042, 0.8386, 0.8623], ["Ta", 0.6702, 0.1249, 0.7745], ["O", 0.6193, 0.7239, 0.9058], ["O", 0.9461, 0.7625, 0.8383], ["O", 0.0711, 0.4976, 0.7793], ["O", 0.9804, 0.9838, 0.7249], ["O", 0.8339, 0.531, 0.6794], ["O", 0.94, 0.942, 0.7965], ["O", 0.8233, 0.6446, 0.6283], ["O", 0.4144, 0.7107, 0.7343], ["Ta", 0.3331, 0.2722, 0.7678], ["O", 0.547, 0.019, 0.7368], ["Ta", 0.0444, 0.354, 0.7544], ["O", 0.3462, 0.2052, 0.9643], ["O", 0.0349, 0.592, 0.912], ["O", 0.9387, 0.5421, 0.737], ["O", 0.8012, 0.6232, 0.9136], ["Ta", 0.5111, 0.191, 0.7064], ["O", 0.9001, 0.9647, 0.8942], ["Ta", 0.9535, 0.5981, 0.7784], ["O", 0.6342, 0.702, 0.7998], ["O", 0.5263, 0.3359, 0.6781], ["O", 0.6733, 0.8014, 0.9623], ["O", 0.6282, 0.9003, 0.7709], ["O", 0.1425, 0.3227, 0.6277], ["O", 0.9165, 0.5248, 0.8163], ["Ta", 0.7091, 0.1694, 0.9344], ["O", 0.6464, 0.8321, 0.6283], ["Si", 0.8098, 0.527, 0.7164], ["Si", 0.3376, 0.0039, 0.9042], ["O", 0.3156, 0.1449, 0.628], ["O", 0.8279, 0.1557, 0.6288], ["O", 0.1052, 0.0452, 0.8514], ["O", 0.7637, 0.3511, 0.9167], ["O", 0.6535, 0.0221, 0.906], ["O", 0.2334, 0.8643, 0.8304], ["O", 0.147, 0.2658, 0.7679], ["O", 0.3087, 0.8489, 0.9164], ["O", 0.5067, 0.5071, 0.6284], ["O", 0.5273, 0.0106, 0.6274], ["Ta", 0.7585, 0.9106, 0.8045], ["O", 0.1554, 0.6774, 0.6804], ["O", 0.1381, 0.1901, 0.9059], ["O", 0.8307, 0.0062, 0.672], ["Ta", 0.4833, 0.6655, 0.6568], ["O", 0.527, 0.0184, 0.8102], ["Si", 0.5607, 0.8668, 0.7382], ["Ta", 0.0296, 0.1843, 0.9384], ["O", 0.3488, 0.6544, 0.6277], ["O", 0.631, 0.306, 0.9647], ["O", 0.8464, 0.2253, 0.7497], ["O", 0.373, 0.5492, 0.6874], ["O", 0.0713, 0.7923, 0.7837], ["O", 0.4759, 0.4117, 0.792], ["O", 0.902, 0.2171, 0.9174], ["Ta", 0.1856, 0.0234, 0.6586], ["O", 0.9989, 0.0267, 0.9629], ["O", 0.7551, 0.9042, 0.8453], ["O", 0.4643, 0.1431, 0.923], ["O", 0.8002, 0.1077, 0.8022], ["O", 0.3909, 0.188, 0.7379], ["Ta", 0.0064, 0.1969, 0.6574], ["O", 0.6824, 0.8629, 0.7182], ["O", 0.243, 0.1046, 0.7941], ["O", 0.5071, 0.5185, 0.9676], ["Si", 0.6351, 0.5508, 0.7999], ["O", 0.0101, 0.8442, 0.674], ["Ta", 0.0245, 0.6695, 0.6577], ["O", 0.1537, 0.8276, 0.9647], ["Si", 0.4897, 0.2814, 0.9436], ["O", 0.1443, 0.1553, 0.676], ["O", 0.6357, 0.2667, 0.7796], ["O", 0.1583, 0.8387, 0.6297], ["Si", 0.8512, 0.587, 0.8406], ["O", 0.0216, 0.0155, 0.6284], ["Ta", 0.6574, 0.0155, 0.6571], ["O", 0.8419, 0.1786, 0.9661], ["O", 0.558, 0.0306, 0.9628], ["O", 0.6517, 0.6545, 0.6704], ["Ta", 0.6561, 0.4879, 0.6542], ["O", 0.6749, 0.3641, 0.7211], ["O", 0.5366, 0.4209, 0.9239], ["O", 0.4195, 0.0515, 0.8727], ["O", 0.3867, 0.4403, 0.7399], ["Si", 0.8615, 0.5175, 0.9042], ["Ta", 0.8473, 0.8601, 0.7024], ["Ta", 0.6585, 0.6277, 0.9388], ["O", 0.9836, 0.3138, 0.6798], ["Si", 0.0749, 0.0391, 0.8859], ["O", 0.1753, 0.9799, 0.901], ["Ta", 0.6894, 0.8902, 0.8842], ["Ta", 0.171, 0.6927, 0.9418], ["O", 0.6314, 0.1337, 0.6826], ["O", 0.3374, 0.0537, 0.6838], ["O", 0.0074, 0.5304, 0.6282], ["O", 0.8006, 0.6733, 0.719], ["O", 0.1523, 0.333, 0.9638], ["O", 0.8548, 0.5087, 0.8697]]}, "structure_after_r2scan": {"lattice_angstrom": [[9.228, 5.328, 0.0], [-9.228, 5.328, 0.0], [0.0, 0.0, 46.225]], "sites_fractional": [["Si", 0.9998, 0.5027, 0.5931], ["Si", 0.1666, 0.8337, 0.5933], ["Si", 0.0018, 0.0008, 0.5933], ["Si", 0.1621, 0.3303, 0.593], ["Si", 0.3346, 0.664, 0.5931], ["Si", 0.3297, 0.1639, 0.5927], ["Si", 0.4982, 0.4985, 0.5921], ["Si", 0.6636, 0.8324, 0.5933], ["Si", 0.5018, 0.9997, 0.5928], ["Si", 0.6666, 0.3349, 0.5917], ["Si", 0.8324, 0.6639, 0.5926], ["Si", 0.8313, 0.1649, 0.5928], ["C", 0.1689, 0.6678, 0.5801], ["C", 0.3338, 0.9988, 0.5799], ["C", 0.1658, 0.1666, 0.5788], ["C", 0.331, 0.4966, 0.5795], ["C", 0.4986, 0.8322, 0.5791], ["C", 0.4974, 0.3315, 0.5794], ["C", 0.6659, 0.6665, 0.5797], ["C", 0.8326, 0.9985, 0.58], ["C", 0.6668, 0.1674, 0.5794], ["C", 0.8335, 0.4997, 0.5784], ["C", 0.9993, 0.8323, 0.5798], ["C", 0.997, 0.3335, 0.5799], ["Si", 0.1674, 0.6672, 0.5388], ["Si", 0.3333, 0.9993, 0.5386], ["Si", 0.1665, 0.1668, 0.5384], ["Si", 0.3328, 0.499, 0.5385], ["Si", 0.4995, 0.833, 0.5384], ["Si", 0.499, 0.3329, 0.5384], ["Si", 0.6667, 0.667, 0.5386], ["Si", 0.8332, 0.9995, 0.5388], ["Si", 0.667, 0.1669, 0.5384], ["Si", 0.8336, 0.4999, 0.5381], ["Si", 0.9998, 0.8331, 0.5387], ["Si", 0.999, 0.3332, 0.5387], ["C", 0.1667, 0.5, 0.5249], ["C", 0.3333, 0.8333, 0.5249], ["C", 0.1667, 1.0, 0.5249], ["C", 0.3333, 0.3333, 0.5249], ["C", 0.5, 0.6667, 0.5249], ["C", 0.5, 0.1667, 0.5249], ["C", 0.6667, 0.5, 0.5249], ["C", 0.8333, 0.8333, 0.5249], ["C", 0.6667, 1.0, 0.5249], ["C", 0.8333, 0.3333, 0.5249], ["C", 0.0, 0.6667, 0.5249], ["C", 0.0, 0.1667, 0.5249], ["Si", 0.1667, 0.5, 0.4839], ["Si", 0.3333, 0.8333, 0.4839], ["Si", 0.1667, 1.0, 0.4839], ["Si", 0.3333, 0.3333, 0.4839], ["Si", 0.5, 0.6667, 0.4839], ["Si", 0.5, 0.1667, 0.4839], ["Si", 0.6667, 0.5, 0.4839], ["Si", 0.8333, 0.8333, 0.4839], ["Si", 0.6667, 1.0, 0.4839], ["Si", 0.8333, 0.3333, 0.4839], ["Si", 0.0, 0.6667, 0.4839], ["Si", 0.0, 0.1667, 0.4839], ["C", 0.1667, 0.6667, 0.4703], ["C", 0.3333, 0.0, 0.4703], ["C", 0.1667, 0.1667, 0.4703], ["C", 0.3333, 0.5, 0.4703], ["C", 0.5, 0.8333, 0.4703], ["C", 0.5, 0.3333, 0.4703], ["C", 0.6667, 0.6667, 0.4703], ["C", 0.8333, 0.0, 0.4703], ["C", 0.6667, 0.1667, 0.4703], ["C", 0.8333, 0.5, 0.4703], ["C", 0.0, 0.8333, 0.4703], ["C", 0.0, 0.3333, 0.4703], ["Si", 0.1667, 0.6667, 0.4294], ["Si", 0.3333, 0.0, 0.4294], ["Si", 0.1667, 0.1667, 0.4294], ["Si", 0.3333, 0.5, 0.4294], ["Si", 0.5, 0.8333, 0.4294], ["Si", 0.5, 0.3333, 0.4294], ["Si", 0.6667, 0.6667, 0.4294], ["Si", 0.8333, 0.0, 0.4294], ["Si", 0.6667, 0.1667, 0.4294], ["Si", 0.8333, 0.5, 0.4294], ["Si", 0.0, 0.8333, 0.4294], ["Si", 0.0, 0.3333, 0.4294], ["C", 1.0, 0.5, 0.4159], ["C", 0.1667, 0.8333, 0.4159], ["C", 0.0, 0.0, 0.4159], ["C", 0.1667, 0.3333, 0.4159], ["C", 0.3333, 0.6667, 0.4159], ["C", 0.3333, 0.1667, 0.4159], ["C", 0.5, 0.5, 0.4159], ["C", 0.6667, 0.8333, 0.4159], ["C", 0.5, 1.0, 0.4159], ["C", 0.6667, 0.3333, 0.4159], ["C", 0.8333, 0.6667, 0.4159], ["C", 0.8333, 0.1667, 0.4159], ["Si", 1.0, 0.5, 0.375], ["Si", 0.1667, 0.8333, 0.375], ["Si", 0.0, 0.0, 0.375], ["Si", 0.1667, 0.3333, 0.375], ["Si", 0.3333, 0.6667, 0.375], ["Si", 0.3333, 0.1667, 0.375], ["Si", 0.5, 0.5, 0.375], ["Si", 0.6667, 0.8333, 0.375], ["Si", 0.5, 1.0, 0.375], ["Si", 0.6667, 0.3333, 0.375], ["Si", 0.8333, 0.6667, 0.375], ["Si", 0.8333, 0.1667, 0.375], ["C", 0.1667, 0.6667, 0.3613], ["C", 0.3333, 0.0, 0.3613], ["C", 0.1667, 0.1667, 0.3613], ["C", 0.3333, 0.5, 0.3613], ["C", 0.5, 0.8333, 0.3613], ["C", 0.5, 0.3333, 0.3613], ["C", 0.6667, 0.6667, 0.3613], ["C", 0.8333, 0.0, 0.3613], ["C", 0.6667, 0.1667, 0.3613], ["C", 0.8333, 0.5, 0.3613], ["C", 0.0, 0.8333, 0.3613], ["C", 0.0, 0.3333, 0.3613], ["H", 0.1667, 0.6667, 0.3382], ["H", 0.3333, 0.0, 0.3382], ["H", 0.1667, 0.1667, 0.3382], ["H", 0.3333, 0.5, 0.3382], ["H", 0.5, 0.8333, 0.3382], ["H", 0.5, 0.3333, 0.3382], ["H", 0.6667, 0.6667, 0.3382], ["H", 0.8333, 0.0, 0.3382], ["H", 0.6667, 0.1667, 0.3382], ["H", 0.8333, 0.5, 0.3382], ["H", 0.0, 0.8333, 0.3382], ["H", 0.0, 0.3333, 0.3382], ["Si", 0.0029, 0.5038, 0.0004], ["Si", 0.1664, 0.8341, 0.0004], ["Si", 0.9985, 0.0018, 0.9987], ["Si", 0.166, 0.334, 0.9994], ["Si", 0.332, 0.6667, 0.9995], ["Si", 0.3353, 0.172, 0.9996], ["Si", 0.5013, 0.5036, 0.0021], ["Si", 0.6681, 0.825, 0.9971], ["Si", 0.5117, 0.0025, 0.9977], ["Si", 0.6614, 0.3292, 0.0012], ["Si", 0.8286, 0.6622, 0.001], ["Si", 0.8336, 0.1681, 0.0022], ["C", 0.1685, 0.6699, 0.0145], ["C", 0.3383, 0.0029, 0.011], ["C", 0.1663, 0.1667, 0.0127], ["C", 0.3309, 0.4999, 0.0132], ["C", 0.5025, 0.8318, 0.0115], ["C", 0.4991, 0.3347, 0.0146], ["C", 0.6674, 0.6667, 0.0154], ["C", 0.8315, 0.9976, 0.0126], ["C", 0.6675, 0.1673, 0.0147], ["C", 0.8319, 0.4965, 0.0133], ["C", 0.9987, 0.8343, 0.0123], ["C", 0.002, 0.3355, 0.0137], ["Si", 0.1673, 0.6674, 0.0547], ["Si", 0.3349, 0.0005, 0.0535], ["Si", 0.1664, 0.1666, 0.054], ["Si", 0.3323, 0.4999, 0.0543], ["Si", 0.5007, 0.833, 0.0534], ["Si", 0.4999, 0.3335, 0.0549], ["Si", 0.6668, 0.6672, 0.055], ["Si", 0.8324, 0.9984, 0.0539], ["Si", 0.6664, 0.1665, 0.0549], ["Si", 0.8327, 0.4988, 0.0544], ["Si", 0.9995, 0.8338, 0.054], ["Si", 0.0008, 0.3341, 0.0545], ["C", 0.1667, 0.5, 0.068], ["C", 0.3333, 0.8333, 0.068], ["C", 0.1667, 1.0, 0.068], ["C", 0.3333, 0.3333, 0.068], ["C", 0.5, 0.6667, 0.068], ["C", 0.5, 0.1667, 0.068], ["C", 0.6667, 0.5, 0.068], ["C", 0.8333, 0.8333, 0.068], ["C", 0.6667, 1.0, 0.068], ["C", 0.8333, 0.3333, 0.068], ["C", 0.0, 0.6667, 0.068], ["C", 0.0, 0.1667, 0.068], ["Si", 0.1667, 0.5, 0.1089], ["Si", 0.3333, 0.8333, 0.1089], ["Si", 0.1667, 1.0, 0.1089], ["Si", 0.3333, 0.3333, 0.1089], ["Si", 0.5, 0.6667, 0.1089], ["Si", 0.5, 0.1667, 0.1089], ["Si", 0.6667, 0.5, 0.1089], ["Si", 0.8333, 0.8333, 0.1089], ["Si", 0.6667, 1.0, 0.1089], ["Si", 0.8333, 0.3333, 0.1089], ["Si", 0.0, 0.6667, 0.1089], ["Si", 0.0, 0.1667, 0.1089], ["C", 0.1667, 0.6667, 0.1226], ["C", 0.3333, 0.0, 0.1226], ["C", 0.1667, 0.1667, 0.1226], ["C", 0.3333, 0.5, 0.1226], ["C", 0.5, 0.8333, 0.1226], ["C", 0.5, 0.3333, 0.1226], ["C", 0.6667, 0.6667, 0.1226], ["C", 0.8333, 0.0, 0.1226], ["C", 0.6667, 0.1667, 0.1226], ["C", 0.8333, 0.5, 0.1226], ["C", 0.0, 0.8333, 0.1226], ["C", 0.0, 0.3333, 0.1226], ["Si", 0.1667, 0.6667, 0.1634], ["Si", 0.3333, 0.0, 0.1634], ["Si", 0.1667, 0.1667, 0.1634], ["Si", 0.3333, 0.5, 0.1634], ["Si", 0.5, 0.8333, 0.1634], ["Si", 0.5, 0.3333, 0.1634], ["Si", 0.6667, 0.6667, 0.1634], ["Si", 0.8333, 0.0, 0.1634], ["Si", 0.6667, 0.1667, 0.1634], ["Si", 0.8333, 0.5, 0.1634], ["Si", 0.0, 0.8333, 0.1634], ["Si", 0.0, 0.3333, 0.1634], ["C", 1.0, 0.5, 0.1769], ["C", 0.1667, 0.8333, 0.1769], ["C", 0.0, 0.0, 0.1769], ["C", 0.1667, 0.3333, 0.1769], ["C", 0.3333, 0.6667, 0.1769], ["C", 0.3333, 0.1667, 0.1769], ["C", 0.5, 0.5, 0.1769], ["C", 0.6667, 0.8333, 0.1769], ["C", 0.5, 1.0, 0.1769], ["C", 0.6667, 0.3333, 0.1769], ["C", 0.8333, 0.6667, 0.1769], ["C", 0.8333, 0.1667, 0.1769], ["Si", 1.0, 0.5, 0.2179], ["Si", 0.1667, 0.8333, 0.2179], ["Si", 0.0, 0.0, 0.2179], ["Si", 0.1667, 0.3333, 0.2179], ["Si", 0.3333, 0.6667, 0.2179], ["Si", 0.3333, 0.1667, 0.2179], ["Si", 0.5, 0.5, 0.2179], ["Si", 0.6667, 0.8333, 0.2179], ["Si", 0.5, 1.0, 0.2179], ["Si", 0.6667, 0.3333, 0.2179], ["Si", 0.8333, 0.6667, 0.2179], ["Si", 0.8333, 0.1667, 0.2179], ["C", 0.1667, 0.6667, 0.2315], ["C", 0.3333, 0.0, 0.2315], ["C", 0.1667, 0.1667, 0.2315], ["C", 0.3333, 0.5, 0.2315], ["C", 0.5, 0.8333, 0.2315], ["C", 0.5, 0.3333, 0.2315], ["C", 0.6667, 0.6667, 0.2315], ["C", 0.8333, 0.0, 0.2315], ["C", 0.6667, 0.1667, 0.2315], ["C", 0.8333, 0.5, 0.2315], ["C", 0.0, 0.8333, 0.2315], ["C", 0.0, 0.3333, 0.2315], ["H", 0.1667, 0.6667, 0.2547], ["H", 0.3333, 0.0, 0.2547], ["H", 0.1667, 0.1667, 0.2547], ["H", 0.3333, 0.5, 0.2547], ["H", 0.5, 0.8333, 0.2547], ["H", 0.5, 0.3333, 0.2547], ["H", 0.6667, 0.6667, 0.2547], ["H", 0.8333, 0.0, 0.2547], ["H", 0.6667, 0.1667, 0.2547], ["H", 0.8333, 0.5, 0.2547], ["H", 0.0, 0.8333, 0.2547], ["H", 0.0, 0.3333, 0.2547], ["O", 0.0239, 0.5275, 0.9657], ["O", 0.515, 0.8308, 0.675], ["O", 0.8074, 0.643, 0.9663], ["O", 0.7567, 0.5391, 0.7787], ["O", 0.1734, 0.4237, 0.724], ["O", 0.6855, 0.4946, 0.8338], ["O", 0.3148, 0.6633, 0.9637], ["Ta", 0.0979, 0.8762, 0.8146], ["Si", 0.3504, 0.511, 0.7236], ["O", 0.6642, 0.3523, 0.6269], ["Ta", 0.4455, 0.9458, 0.8405], ["O", 0.5342, 0.8542, 0.8585], ["Ta", 0.6919, 0.0995, 0.775], ["O", 0.6234, 0.7143, 0.9054], ["O", 0.9572, 0.7223, 0.8403], ["O", 0.0494, 0.4252, 0.7774], ["O", 0.982, 0.981, 0.7244], ["O", 0.8367, 0.5274, 0.6785], ["O", 0.9391, 0.8913, 0.7956], ["O", 0.8267, 0.6457, 0.628], ["O", 0.4174, 0.674, 0.7378], ["Ta", 0.3381, 0.2302, 0.7688], ["O", 0.5524, 0.9848, 0.742], ["Ta", 0.0464, 0.2952, 0.7517], ["O", 0.3459, 0.1982, 0.964], ["O", 0.0407, 0.5837, 0.9122], ["O", 0.9398, 0.5241, 0.7355], ["O", 0.8033, 0.6077, 0.914], ["Ta", 0.5128, 0.1949, 0.7031], ["O", 0.9116, 0.9527, 0.894], ["Ta", 0.9265, 0.5196, 0.7786], ["O", 0.6216, 0.6581, 0.8028], ["O", 0.5258, 0.3406, 0.6769], ["O", 0.6762, 0.7963, 0.9625], ["O", 0.6323, 0.8617, 0.7737], ["O", 0.1407, 0.3214, 0.628], ["O", 0.9134, 0.4768, 0.8187], ["Ta", 0.7121, 0.1528, 0.9351], ["O", 0.646, 0.8312, 0.6289], ["Si", 0.816, 0.522, 0.7157], ["Si", 0.3448, 0.9931, 0.9038], ["O", 0.3147, 0.1466, 0.6278], ["O", 0.8246, 0.1508, 0.6291], ["O", 0.1081, 0.006, 0.8496], ["O", 0.7738, 0.339, 0.9199], ["O", 0.6643, 0.0089, 0.9062], ["O", 0.2559, 0.8395, 0.8294], ["O", 0.155, 0.2249, 0.7695], ["O", 0.32, 0.8405, 0.9164], ["O", 0.5088, 0.5073, 0.6285], ["O", 0.5244, 0.0064, 0.628], ["Ta", 0.7618, 0.8654, 0.8055], ["O", 0.1561, 0.6737, 0.6804], ["O", 0.1505, 0.1784, 0.9022], ["O", 0.8272, 0.0009, 0.6726], ["Ta", 0.483, 0.6583, 0.6572], ["O", 0.5449, 0.0476, 0.808], ["Si", 0.5612, 0.8334, 0.7412], ["Ta", 0.0499, 0.1752, 0.9362], ["O", 0.3492, 0.6521, 0.6284], ["O", 0.628, 0.2988, 0.9656], ["O", 0.8544, 0.151, 0.7468], ["O", 0.3848, 0.5367, 0.6884], ["O", 0.0567, 0.7226, 0.7869], ["O", 0.4788, 0.3636, 0.7944], ["O", 0.9109, 0.1983, 0.9186], ["Ta", 0.1816, 0.0224, 0.6573], ["O", 0.0016, 0.0204, 0.9626], ["O", 0.7664, 0.8602, 0.8461], ["O", 0.4674, 0.133, 0.923], ["O", 0.8038, 0.0649, 0.8038], ["O", 0.4074, 0.1576, 0.7391], ["Ta", 0.0029, 0.1945, 0.657], ["O", 0.6798, 0.8377, 0.7191], ["O", 0.2463, 0.0572, 0.7924], ["O", 0.5075, 0.5151, 0.9674], ["Si", 0.6317, 0.5125, 0.8021], ["O", 0.0107, 0.8412, 0.6737], ["Ta", 0.0282, 0.6675, 0.6571], ["O", 0.1595, 0.8242, 0.9645], ["Si", 0.4911, 0.2706, 0.9436], ["O", 0.1402, 0.1524, 0.676], ["O", 0.7517, 0.291, 0.7761], ["O", 0.1595, 0.8386, 0.6296], ["Si", 0.8539, 0.5473, 0.8419], ["O", 0.0182, 0.0134, 0.6284], ["Ta", 0.6535, 0.0053, 0.6571], ["O", 0.8392, 0.1767, 0.9669], ["O", 0.5575, 0.0216, 0.9633], ["O", 0.6592, 0.6576, 0.6701], ["Ta", 0.6628, 0.4916, 0.6531], ["O", 0.6738, 0.363, 0.7202], ["O", 0.5392, 0.4119, 0.9244], ["O", 0.4245, 0.0439, 0.8721], ["O", 0.395, 0.4055, 0.7403], ["Si", 0.8659, 0.5023, 0.9057], ["Ta", 0.8501, 0.8531, 0.7021], ["Ta", 0.6609, 0.6187, 0.939], ["O", 0.9769, 0.3058, 0.6805], ["Si", 0.0849, 0.0208, 0.8835], ["O", 0.1805, 0.9639, 0.9016], ["Ta", 0.7051, 0.8796, 0.8837], ["Ta", 0.1767, 0.6881, 0.9419], ["O", 0.6254, 0.1229, 0.6839], ["O", 0.3346, 0.0562, 0.6826], ["O", 0.0077, 0.5268, 0.6281], ["O", 0.8115, 0.6701, 0.7192], ["O", 0.1562, 0.3256, 0.963], ["O", 0.851, 0.4724, 0.8719]]}, "definitions": "The barrier for holes is the channel's valence edge less the insulator's, and that for electrons is the insulator's conduction edge less the channel's. By our own rule, the glass's valence edge passes over one filled level for every 20 anions, which in oxides usually puts it 0.2 to 0.7 eV under the highest, and with nitrogen can put it further. Its conduction edge passes over up to as many empty levels that are spread over fewer than ten atoms.", "run_times": ["r²SCAN and HSE06 on the channel's crystal (8 atoms): 8 s on 16 vCPUs (Intel Xeon).", "melt, quench and vibrations of the glass with PET-MAD, 6 runs (104 atoms): 1,249 to 1,874 s each on 4 vCPUs (AMD EPYC, Intel Xeon).", "r²SCAN relaxation of the glass in the DFT code, 6 runs (104 atoms): 142 to 403 s each on 16 vCPUs (AMD EPYC, Intel Xeon).", "levels of the glass in the DFT code, once with HSE06 and twice with dielectric-dependent PBE0, 6 runs (104 atoms): 232 to 567 s each on 16 vCPUs (AMD EPYC, Intel Xeon).", "melt and quench of the insulator on the channel with PET-MAD, 10 runs (277 atoms): 1,370 to 3,305 s each on 16 vCPUs (AMD EPYC).", "r²SCAN relaxation of the stack in the DFT code, 10 runs (373 atoms): 238 to 424 s each on 16 vCPUs (AMD EPYC, Intel Xeon)."]}